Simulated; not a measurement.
{"formula": "EuAl3(BO3)4", "space_group": "C2", "property": "electronic permittivity and Born charges", "method": {"name": "HSE06 perturbation theory, with the ions held, on the structure from r²SCAN, in its magnetic order", "program": "dft", "known_error": "In our tests of HSE06 on 15 magnetic insulators, beside four in which it gave no value or didn't finish, the electronic permittivity was typically 6% from the measured one, and no crystal's mean error was much over 10%, except in two compounds of Eu, whose values were 20 and 51% too high."}, "notes": ["The indices and the reflectance, at normal incidence, hold well below the gap and above the vibrations, and the polarisability is by Clausius and Mossotti's relation. A single permittivity is a mean over directions, and the single index and the reflectance follow from the mean electronic permittivity. The principal indices are listed lowest first, and the birefringence is their spread.", "Tensors have x along a and y in the plane of a and b, and a Born tensor is that of the atom at its site's listed position, with a row for each direction of the field. An element's sites are numbered in the structure's order.", "The structure's stability wasn't tested in HSE06.", "The remaining notes are on the crystal's structure and ground state.", "r²SCAN puts Eu's filled 4f levels too high, which narrows the gap of a compound of divalent Eu or closes it, and its volume can be 5% too small. It also binds trivalent Eu too weakly, by about 0.6 eV for each Eu atom beyond its usual error, in our test against measurement.", "Beside the open 4f shell of trivalent Ce, Eu or Yb, the gap in r²SCAN usually opens at the 4f levels, and was 4 to 8 times too narrow in our tests on five oxides.", "r²SCAN can choose the wrong magnetic order, or give one to a crystal that really has none."], "caution": "Some of these results are doubtful; see the notes after them.", "structure": {"cell": {"a": 7.308, "b": 9.226, "c": 5.925, "beta": 114.28}, "sites": [["Eu", "2a", 0, 0, 0], ["Al", "2a", 0, 0.5759, 0], ["Al", "4c", 0.2191, 0.2378, 0.5493], ["B", "2b", 0, 0.519, 0.5], ["B", "2b", 0, 0.9587, 0.5], ["B", "4c", 0.2175, 0.2945, 0.0569], ["O", "2b", 0, 0.1084, 0.5], ["O", "2b", 0, 0.3689, 0.5], ["O", "4c", 0.074, 0.5931, 0.3518], ["O", "4c", 0.1031, 0.8898, 0.3863], ["O", "4c", 0.1703, 0.2135, 0.2174], ["O", "4c", 0.1985, 0.442, 0.0362], ["O", "4c", 0.2, 0.728, 0.0897]], "relaxed_in": "r²SCAN", "starting_structure": "a calculated one from the Materials Project"}, "values": {"electronic_permittivity": 3.09, "refractive_index": 1.76, "principal_refractive_indices": [1.704, 1.785, 1.785], "birefringence": 0.081, "reflectance_below_the_gap": 0.076, "electronic_polarisability_Å3_per_formula_unit": 17.9, "electronic_permittivity_tensor": [[3.08, 0, -0.14], [0, 3.19, 0], [-0.14, 0, 3.01]], "born_charges_e": [{"site": "Eu", "mean": 3.94, "tensor": [[3.93, 0, -0.12], [0, 4.03, 0], [-0.08, 0, 3.85]]}, {"site": "Al1", "mean": 3.24, "tensor": [[3.28, 0, -0.05], [0, 3.28, 0], [-0.04, 0, 3.17]]}, {"site": "Al2", "mean": 3.23, "tensor": [[3.2, 0.02, 0], [0, 3.23, 0.1], [-0.01, 0.11, 3.26]]}, {"site": "B1", "mean": 2.28, "tensor": [[2.1, 0, -0.87], [0, 2.86, 0], [-0.87, 0, 1.88]]}, {"site": "B2", "mean": 2.26, "tensor": [[2.34, 0, -0.75], [0, 2.54, 0], [-1.02, 0, 1.89]]}, {"site": "B3", "mean": 2.22, "tensor": [[2.06, 0.19, -0.83], [0.11, 2.79, -0.33], [-0.71, -0.15, 1.81]]}, {"site": "O1", "mean": -1.86, "tensor": [[-1.67, 0, 0.07], [0, -2.52, 0], [0.11, 0, -1.39]]}, {"site": "O2", "mean": -1.84, "tensor": [[-1.68, 0, -0.06], [0, -2.61, 0], [-0.03, 0, -1.21]]}, {"site": "O3", "mean": -1.83, "tensor": [[-1.82, -0.49, 0.46], [-0.55, -1.71, 0.18], [0.43, 0.22, -1.96]]}, {"site": "O4", "mean": -1.92, "tensor": [[-1.95, 0.53, 0.4], [0.52, -1.76, 0.07], [0.45, 0.07, -2.06]]}, {"site": "O5", "mean": -1.91, "tensor": [[-1.67, -0.51, 0.4], [-0.51, -2.0, 0.11], [0.34, 0.09, -2.08]]}, {"site": "O6", "mean": -1.91, "tensor": [[-2.05, 0.04, 0.02], [0.06, -2.47, 0.12], [0.03, 0.11, -1.22]]}, {"site": "O7", "mean": -1.87, "tensor": [[-1.91, -0.24, 0.45], [-0.29, -1.86, 0.17], [0.43, 0.2, -1.84]]}]}, "ground_state": {"method": "r²SCAN", "program": "dft", "energy_above_hull_meV_per_atom": 0, "magnetic_order": "ferromagnetic", "kind_of_order_is_decided_in_this_method": false}, "notes_on_the_results": {"notes": ["Where the gap without exact exchange is narrow or closed, as it is here, HSE06's electronic permittivity can be far off.", "The remaining notes are on the crystal's structure and ground state.", "The crystal's relaxation began in space group R32 with 20 atoms in the primitive cell, and didn't keep that symmetry.", "Its Eu has a moment of about 6 μB, which marks it as trivalent, or nearly so. The real trivalent ion has no moment in its ground state, since its orbital moment, which is left out here, cancels its spin. r²SCAN also puts its one empty majority-spin 4f level at or just above the Fermi level, which closes any real gap or makes it far too narrow.", "The magnetic order is undecided, since the lowest states are too close to rank with confidence."]}, "run_times": {"this_property": ["HSE06 single point (20 atoms, 45 k-points, spin-polarised): 64 s on 16 vCPUs (Intel Xeon).", "HSE06 DFPT permittivity and Born charges with their ground state (20 atoms, 45 k-points, further k-points of its own for the field's response, spin-polarised): 5.5 min on 32 vCPUs (Intel Xeon).", "Together these used 3.2 vCPU-hours."]}}